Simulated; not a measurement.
{"formula": "LiAl2(OH)6Cl", "space_group": "P6_3/mcm", "property": "infrared spectrum", "method": {"name": "r²SCAN+rVV10, from the harmonic vibrations at Γ and the Born charges, with the response to a field in r²SCAN", "program": "dft", "known_error": "In our tests of r²SCAN on 200 measured infrared and Raman lines of 41 crystals, half of the frequencies were within 1.6% and nine in ten within 7%, soft ones worst, but no intensity was compared with a measurement."}, "notes": ["By symmetry, the optical modes are 4A1g + 7E1g + 8E2g, seen in Raman spectra alone; 6A2u + 8E1u, seen in infrared spectra alone; and 2A1u + 3A2g + 3B1g + 6B1u + 5B2g + 2B2u + 8E2u, seen in neither.", "Only a few kinds of bond are examined in naming a mode's motion, so it may also stretch others.", "The lines are at their harmonic, transverse frequencies. Stability away from Γ wasn't calculated. Intensities are areas, averaged over directions and for a mole of the formula as it's written. A relative one has the largest as 100, and is null where symmetry forbids the line. Brackets give the direction of the field that is absorbed. Only the main shares of the kinetic energy are given.", "Harmonic stretches of bonds to H lie several per cent above the real ones.", "The remaining notes are on the crystal's structure and ground state.", "The gap in r²SCAN+rVV10 is typically 20 to 30% too narrow, by our tests."], "caution": "Some of these results are doubtful; see the notes after them.", "values": {"infrared_active_lines": 14, "strongest_line_cm-1": 3642, "its_intensity_km_per_mol": 3955, "total_intensity_km_per_mol": 11505, "highest_polar_longitudinal_frequency_cm-1": 3713, "lines": [{"frequency_cm-1": 35, "symmetry": "E2u", "relative_intensity": null, "raman_active": false, "kinetic_energy": "O 58%, Al 34%", "motion": "shifts OH groups"}, {"frequency_cm-1": 81, "symmetry": "E2g", "relative_intensity": null, "raman_active": true, "kinetic_energy": "Cl 100%"}, {"frequency_cm-1": 87, "symmetry": "E1u (⊥ c)", "relative_intensity": 2, "raman_active": false, "kinetic_energy": "Cl 82%"}, {"frequency_cm-1": 93, "symmetry": "B1u", "relative_intensity": null, "raman_active": false, "kinetic_energy": "O 60%, Al 34%", "motion": "shifts OH groups"}, {"frequency_cm-1": 179, "symmetry": "A2u (∥ c)", "relative_intensity": 3, "raman_active": false, "kinetic_energy": "Cl 78%"}, {"frequency_cm-1": 196, "symmetry": "B2g", "relative_intensity": null, "raman_active": false, "kinetic_energy": "Cl 99%"}, {"frequency_cm-1": 224, "symmetry": "A2u (∥ c)", "relative_intensity": 0, "raman_active": false, "kinetic_energy": "Li 58%, O 17%"}, {"frequency_cm-1": 234, "symmetry": "B1u", "relative_intensity": null, "raman_active": false, "kinetic_energy": "Li 57%, O 22%"}, {"frequency_cm-1": 259, "symmetry": "E1g", "relative_intensity": null, "raman_active": true, "kinetic_energy": "O 97%", "motion": "shifts OH groups"}, {"frequency_cm-1": 259, "symmetry": "E2g", "relative_intensity": null, "raman_active": true, "kinetic_energy": "O 97%", "motion": "shifts OH groups"}, {"frequency_cm-1": 265, "symmetry": "B1g", "relative_intensity": null, "raman_active": false, "kinetic_energy": "Al 77%, O 15%"}, {"frequency_cm-1": 266, "symmetry": "A2g", "relative_intensity": null, "raman_active": false, "kinetic_energy": "Al 77%, O 15%"}, {"frequency_cm-1": 296, "symmetry": "A2u (∥ c)", "relative_intensity": 1, "raman_active": false, "kinetic_energy": "O 74%, Li 23%", "motion": "shifts OH groups"}, {"frequency_cm-1": 298, "symmetry": "B1u", "relative_intensity": null, "raman_active": false, "kinetic_energy": "O 74%, Li 26%", "motion": "shifts OH groups"}, {"frequency_cm-1": 354, "symmetry": "A1g", "relative_intensity": null, "raman_active": true, "kinetic_energy": "O 99%", "motion": "shifts OH groups"}, {"frequency_cm-1": 354, "symmetry": "B2g", "relative_intensity": null, "raman_active": false, "kinetic_energy": "O 98%", "motion": "shifts OH groups"}, {"frequency_cm-1": 355, "symmetry": "E1u (⊥ c)", "relative_intensity": 41, "raman_active": false, "kinetic_energy": "O 73%", "motion": "shifts OH groups"}, {"frequency_cm-1": 355, "symmetry": "E2u", "relative_intensity": null, "raman_active": false, "kinetic_energy": "O 73%", "motion": "shifts OH groups"}, {"frequency_cm-1": 395, "symmetry": "E2u", "relative_intensity": null, "raman_active": false, "kinetic_energy": "Li 58%, O 39%"}, {"frequency_cm-1": 395, "symmetry": "E1u (⊥ c)", "relative_intensity": 4, "raman_active": false, "kinetic_energy": "Li 59%, O 38%"}, {"frequency_cm-1": 417, "symmetry": "E1g", "relative_intensity": null, "raman_active": true, "kinetic_energy": "O 89%", "motion": "shifts OH groups"}, {"frequency_cm-1": 417, "symmetry": "E2g", "relative_intensity": null, "raman_active": true, "kinetic_energy": "O 89%", "motion": "shifts OH groups"}, {"frequency_cm-1": 462, "symmetry": "E2u", "relative_intensity": null, "raman_active": false, "kinetic_energy": "O 71%, Li 22%", "motion": "shifts OH groups"}, {"frequency_cm-1": 463, "symmetry": "E1u (⊥ c)", "relative_intensity": 0, "raman_active": false, "kinetic_energy": "O 71%, Li 21%", "motion": "shifts OH groups"}, {"frequency_cm-1": 470, "symmetry": "E2g", "relative_intensity": null, "raman_active": true, "kinetic_energy": "Al 70%, O 26%"}, {"frequency_cm-1": 471, "symmetry": "E1g", "relative_intensity": null, "raman_active": true, "kinetic_energy": "Al 70%, O 27%"}, {"frequency_cm-1": 537, "symmetry": "B1g", "relative_intensity": null, "raman_active": false, "kinetic_energy": "O 69%, Al 22%", "motion": "shifts OH groups"}, {"frequency_cm-1": 537, "symmetry": "A2g", "relative_intensity": null, "raman_active": false, "kinetic_energy": "O 69%, Al 21%", "motion": "shifts OH groups"}, {"frequency_cm-1": 546, "symmetry": "E2g", "relative_intensity": null, "raman_active": true, "kinetic_energy": "H 90%", "motion": "turns OH groups"}, {"frequency_cm-1": 547, "symmetry": "E1g", "relative_intensity": null, "raman_active": true, "kinetic_energy": "H 91%", "motion": "turns OH groups"}, {"frequency_cm-1": 547, "symmetry": "E2u", "relative_intensity": null, "raman_active": false, "kinetic_energy": "Al 46%, H 29%, O 21%", "motion": "stretches Al–O"}, {"frequency_cm-1": 548, "symmetry": "E1u (⊥ c)", "relative_intensity": 5, "raman_active": false, "kinetic_energy": "Al 48%, H 24%, O 24%", "motion": "stretches Al–O"}, {"frequency_cm-1": 569, "symmetry": "E1u (⊥ c)", "relative_intensity": 58, "raman_active": false, "kinetic_energy": "H 75%, O 20%", "motion": "turns OH groups"}, {"frequency_cm-1": 569, "symmetry": "E2u", "relative_intensity": null, "raman_active": false, "kinetic_energy": "H 71%, O 22%", "motion": "turns OH groups"}, {"frequency_cm-1": 572, "symmetry": "A1u", "relative_intensity": null, "raman_active": false, "kinetic_energy": "O 88%", "motion": "shifts OH groups"}, {"frequency_cm-1": 573, "symmetry": "B2u", "relative_intensity": null, "raman_active": false, "kinetic_energy": "O 89%", "motion": "shifts OH groups"}, {"frequency_cm-1": 611, "symmetry": "B2g", "relative_intensity": null, "raman_active": false, "kinetic_energy": "O 83%, H 16%", "motion": "shifts OH groups"}, {"frequency_cm-1": 615, "symmetry": "A1g", "relative_intensity": null, "raman_active": true, "kinetic_energy": "O 93%", "motion": "shifts OH groups"}, {"frequency_cm-1": 644, "symmetry": "E1g", "relative_intensity": null, "raman_active": true, "kinetic_energy": "O 61%, Al 29%", "motion": "shifts OH groups"}, {"frequency_cm-1": 644, "symmetry": "E2g", "relative_intensity": null, "raman_active": true, "kinetic_energy": "O 61%, Al 29%", "motion": "shifts OH groups"}, {"frequency_cm-1": 661, "symmetry": "B2g", "relative_intensity": null, "raman_active": false, "kinetic_energy": "H 88%", "motion": "turns OH groups"}, {"frequency_cm-1": 678, "symmetry": "A2u (∥ c)", "relative_intensity": 3, "raman_active": false, "kinetic_energy": "H 85%", "motion": "turns OH groups"}, {"frequency_cm-1": 723, "symmetry": "A1g", "relative_intensity": null, "raman_active": true, "kinetic_energy": "H 97%", "motion": "turns OH groups"}, {"frequency_cm-1": 730, "symmetry": "A2u (∥ c)", "relative_intensity": 16, "raman_active": false, "kinetic_energy": "Al 52%, O 40%", "motion": "stretches Al–O"}, {"frequency_cm-1": 740, "symmetry": "B1u", "relative_intensity": null, "raman_active": false, "kinetic_energy": "H 83%", "motion": "turns OH groups"}, {"frequency_cm-1": 792, "symmetry": "B1u", "relative_intensity": null, "raman_active": false, "kinetic_energy": "Al 46%, O 34%", "motion": "stretches Al–O"}, {"frequency_cm-1": 929, "symmetry": "E1g", "relative_intensity": null, "raman_active": true, "kinetic_energy": "H 89%", "motion": "turns OH groups"}, {"frequency_cm-1": 932, "symmetry": "E2g", "relative_intensity": null, "raman_active": true, "kinetic_energy": "H 89%", "motion": "turns OH groups"}, {"frequency_cm-1": 944, "symmetry": "E2u", "relative_intensity": null, "raman_active": false, "kinetic_energy": "H 89%", "motion": "turns OH groups"}, {"frequency_cm-1": 948, "symmetry": "E1u (⊥ c)", "relative_intensity": 20, "raman_active": false, "kinetic_energy": "H 89%", "motion": "turns OH groups"}, {"frequency_cm-1": 955, "symmetry": "B1g", "relative_intensity": null, "raman_active": false, "kinetic_energy": "H 83%, O 16%", "motion": "turns OH groups"}, {"frequency_cm-1": 961, "symmetry": "A2g", "relative_intensity": null, "raman_active": false, "kinetic_energy": "H 83%, O 15%", "motion": "turns OH groups"}, {"frequency_cm-1": 964, "symmetry": "A1u", "relative_intensity": null, "raman_active": false, "kinetic_energy": "H 88%", "motion": "turns OH groups"}, {"frequency_cm-1": 969, "symmetry": "B2u", "relative_intensity": null, "raman_active": false, "kinetic_energy": "H 89%", "motion": "turns OH groups"}, {"frequency_cm-1": 3630, "symmetry": "E2g", "relative_intensity": null, "raman_active": true, "kinetic_energy": "H 94%", "motion": "stretches O–H"}, {"frequency_cm-1": 3633, "symmetry": "E1g", "relative_intensity": null, "raman_active": true, "kinetic_energy": "H 94%", "motion": "stretches O–H"}, {"frequency_cm-1": 3633, "symmetry": "E1u (⊥ c)", "relative_intensity": 37, "raman_active": false, "kinetic_energy": "H 94%", "motion": "stretches O–H"}, {"frequency_cm-1": 3636, "symmetry": "E2u", "relative_intensity": null, "raman_active": false, "kinetic_energy": "H 94%", "motion": "stretches O–H"}, {"frequency_cm-1": 3642, "symmetry": "A2u (∥ c)", "relative_intensity": 100, "raman_active": false, "kinetic_energy": "H 94%", "motion": "stretches O–H"}, {"frequency_cm-1": 3708, "symmetry": "B2g", "relative_intensity": null, "raman_active": false, "kinetic_energy": "H 94%", "motion": "stretches O–H"}, {"frequency_cm-1": 3710, "symmetry": "A1g", "relative_intensity": null, "raman_active": true, "kinetic_energy": "H 94%", "motion": "stretches O–H"}, {"frequency_cm-1": 3715, "symmetry": "B1u", "relative_intensity": null, "raman_active": false, "kinetic_energy": "H 94%", "motion": "stretches O–H"}]}, "structure": {"cell": {"a": 5.077, "c": 14.2}, "sites": [["Li", "2b", 0, 0, 0], ["Al", "4d", "1/3", "2/3", 0], ["O", "12k", 0.3656, 0, 0.0684], ["H", "12k", 0.3119, 0, 0.1338], ["Cl", "2a", 0, 0, 0.25]], "relaxed_in": "r²SCAN+rVV10", "starting_structure": "a calculated one from the Materials Project"}, "ground_state": {"method": "r²SCAN+rVV10", "program": "dft", "energy_above_hull_meV_per_atom": 0, "magnetic_order": "none"}, "notes_on_the_results": {"notes": ["The Born charges, as means over directions and each element's atoms, are 1.03 for Li, 2.84 for Al, −1.46 for O, 0.54 for H and −1.20 for Cl. A line's dipole needn't follow from the mean Born charges, since their principal values run from −1.71 to −1.12 for O, from 0.31 to 0.98 for H and from −1.54 to −1.03 for Cl.", "The lowest vibration at Γ, at 35 cm⁻¹, is too near zero to tell whether the crystal would distort."]}, "run_times": {"this_property": ["r²SCAN+rVV10 finite-difference Γ-point phonons with their ground state (32 atoms, 50 k-points): 74 s on 16 vCPUs (AMD EPYC).", "r²SCAN DFPT permittivity and Born charges with their ground state (32 atoms, 50 k-points, further k-points of its own for the field's response): 15 s on 16 vCPUs (AMD EPYC).", "Together these used 24 vCPU-minutes."]}}